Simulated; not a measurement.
{"formula": "Ba2LuRuO6", "space_group": "Fm-3m", "property": "magnetic ground state among collinear orders", "method": {"name": "r²SCAN", "program": "dft", "known_error": "On insulators without a U in our tests, it told rightly whether a magnet has a net moment or is an antiferromagnet in 124 of 135, missed measured ordered moments by 0.4 μB on average, and gave an order to 9 of 22 that really have none. Its competing phases and elements may have used one too. Put on one zero, their energies agreed within 0.13 meV per atom in nine of ten, but about one magnetic run in fifty ended in another state."}, "notes": ["The moments are spins alone, and a site's is that within a sphere whose radius is about 0.4 of its atom's shortest bond. That holds only a third to three quarters of a 4d or 5d ion's spin."], "caution": "Some of these results are doubtful; see the notes after them.", "structure": {"cell": {"a": 8.281}, "sites": [["Ba", "8c", 0.25, 0.25, 0.25], ["Lu", "4a", 0, 0, 0], ["Ru", "4b", 0.5, 0.5, 0.5], ["O", "24e", 0.2633, 0, 0]], "relaxed_in": "r²SCAN", "starting_structure": "a measured one from the Crystallography Open Database"}, "values": {"magnetic_order": "antiferromagnetic", "kind_of_order_is_decided_in_this_method": true, "net_moment_μB_per_formula_unit": 0.0, "site_moments_μB": {"Ru": [1.56, -1.56], "O": [0.11, -0.11]}, "list_of_orders": [{"order": "the ground state's order (spins opposed in 2/3 of the Ru–Ru pairs at 5.86 Å)", "energy_meV_per_magnetic_atom": -49}, {"order": "spins opposed in half of the Ru–Ru pairs at 5.86 Å", "energy_meV_per_magnetic_atom": -39}, {"order": "parallel spins", "energy_meV_per_magnetic_atom": 0}, {"order": "no moments", "energy_meV_per_magnetic_atom": 889}]}, "measured": ["The measured magnetic order is antiferromagnetic, in a type I pattern of the face-centred cubic lattice, by neutron diffraction, at low temperature (quoted by Thompson et al., Physical Review B, 2016).", "The measured ordered moment of its Ru atoms is 2.43 μB, with the magnetic form factor of Zr⁺, at 5 K, by neutron diffraction, on a powder (Paddison et al., npj Quantum Materials, 2024).", "Another published value of the ordered moment of its Ru atoms is 2.06 μB, by neutron diffraction (quoted by Thompson et al., Physical Review B, 2016).", "A real order can be non-collinear, or repeat over a longer distance than any of the few arrangements that are calculated.", "An ordered moment that is measured by neutrons includes the orbital part, and in an antiferromagnet is lowered by zero-point fluctuations of the spins, while a calculated one is the spin within a sphere."], "ground_state": {"method": "r²SCAN", "program": "dft", "energy_above_hull_meV_per_atom": 0}, "notes_on_the_results": {"notes": ["By their coarse meshes of k-points, the list's energies can be several meV off.", "Spins are opposed in 2/3 of the Ru–Ru pairs at 5.86 Å and in none at 8.28 Å. The spins form alternating (100) layers, 4.1 Å apart.", "This is the lowest state found from four collinear starts. The list's distances and energies, per Ru, are from rougher runs with fewer k-points, on the structure relaxed from parallel spins. With the full k-points, and relaxed only where that promised a gain, this state lies 49 meV per Ru below parallel spins. Relaxing this order promised next to no gain, so its structure is the one to which the parallel start relaxed. In the list, the state at +889 is a metal.", "Without a U, the gap in r²SCAN of a compound with moments on an open d shell can be several times too narrow.", "The ground state leaves out spin–orbit coupling, which is strong on Ru, and can change or remove the moments, and with them the order and any gap."]}}